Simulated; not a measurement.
{"formula": "Nb3Al", "space_group": "Pm-3n", "property": "Raman spectrum", "method": {"name": "harmonic modes at Γ, from force constants by perturbation theory in r²SCAN", "program": "The DFT code, with our own scripts for the modes and their symmetries", "known_error": "In our tests on 8 metals, half of 23 measured Raman lines were met within 2.1%, but three were 13 to 15% off; none of those crystals had an imaginary mode at Γ."}, "notes": ["The lines' areas aren't calculated.", "A negative frequency is an imaginary one.", "The k-points can move a metal's low modes far: in our tests a denser mesh raised one by half in one metal, and made a large imaginary one real in another."], "caution": "Some of these results are doubtful; see the notes after them.", "values": {"lines_allowed_by_symmetry": 2, "strongest_line_cm-1": null, "strongest_line_percent_of_area": null, "strongest_line_efficiency_1e-9_per_cm_per_sr": null, "total_efficiency_1e-9_per_cm_per_sr": null, "lines": [{"frequency_cm-1": -49, "symmetry": "T2g", "kinetic_energy_and_motion": "Nb 100%"}, {"frequency_cm-1": 112, "symmetry": "Eg", "kinetic_energy_and_motion": "Nb 100%"}], "optical_modes_by_where_symmetry_allows_them": {"Raman": "Eg + T2g", "infrared": "2T1u", "neither Raman nor infrared": "A2g + T1g + 2T2u"}}, "structure": {"cell": {"a": 5.184}, "sites": [["Nb", "6c", 0.25, 0, 0.5], ["Al", "2a", 0, 0, 0]], "relaxed_in": "r²SCAN", "starting_structure": "a calculated one from the Materials Project"}, "ground_state": {"method": "r²SCAN", "program": "dft", "energy_above_hull_meV_per_atom": 37, "magnetic_order": "none"}, "notes_on_the_results": {"notes": ["In frozen waves, with the same functional and other k-points, the mode nearest to the one at 49i cm⁻¹ lies at 89i, so that frequency is doubtful.", "In r²SCAN the crystal has no gap, so any laser would be in resonance.", "No strongest line or area counts as a value, since the structure is unstable as calculated.", "An imaginary frequency means that in r²SCAN the crystal would distort along that vibration. Moving the atoms along the vibration at 112i cm⁻¹ would lower the space group to P4_2/m, R-3 or C2/c, or further, depending on how its components are combined.", "An imaginary mode, T1g at 112i cm⁻¹, isn't Raman-active, and so isn't among the lines.", "Its harmonic spectrum, by frozen waves, has a mode of 89i cm⁻¹ at Γ, so the crystal may distort at 0 K, and all of this is for the undistorted structure."]}, "run_times": {"this_property": ["r²SCAN DFPT Γ-point phonons with their ground state (8 atoms, 686 k-points): 1.8 min on 16 vCPUs (AMD EPYC)."]}}